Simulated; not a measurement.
{"material": "amorphous Ge₃₆Sb₃₂Te₃₂", "family": "selector and phase-change alloys", "design": {"base": "Ge", "second": "Sb", "second_percent": 32, "third": "Te", "third_percent": 32, "fourth": null, "fourth_percent": 0}, "nominal_atomic_percent": {"Ge": 36.0, "Sb": 32.0, "Te": 32.0}, "method": "One cell of this glass, which learned potentials quenched from the melt and DFT then relaxed. One cell's values scatter about the glass's. The melts were cooled under a load, which was chosen to bring six trial glasses near their measured densities. So fast a quench leaves more disorder than a real glass has, and the composition may really crystallise or unmix. VASP then calculated the cells in r²SCAN+rVV10 at one k-point, without spin. A cell counts as relaxed if no force is over 0.15 eV/Å. A learned potential proposes how the ions follow a strain or a field, and directions in which it slides are pinned. That can leave one cell's modulus a fifth too high. The moduli are Voigt's averages, an upper bound. Neighbours are counted within 0.4 Å of the sum of their covalent radii but not across four-membered rings, and their means are over the atoms. The mean bond length averages each kind of bond's median. The formation energy is from the elements' crystals and molecules, whose runs had their own cutoff and k-meshes, with no correction. The electrons' responses are plain r²SCAN's. The spectrum is of independent electrons on a finer mesh, with the empty bands raised by HSE06's shift. Tauc's line is fitted where α is 100,000 to 400,000 per cm. The index is at 1550 nm, from that spectrum alone. The index leaves out the defects' absorption, below the Tauc gap or under 0.25 eV in r²SCAN. A nearly gapless cell's index can be a fifth from the others'.", "check_against_measurements": {"summary": "Against measurements on chalcogenide films and glasses, this method's mean error, and its root-mean-square error in a change, were: density 3% low and 4% (32 cases, and 1 with no value); Young's modulus 14% low and 20% (32 cases); index 7% high and 11% (18 cases); dielectric constant κ 4% high and 24% (8 cases, and 2 with no value); Tauc gap 22% low and 29% (27 cases). Over amorphous materials of all sorts, they were 1% high and 2% for 50 bond lengths, and 1% high and 13% for 53 coordination numbers. Between like materials the Tauc gap did no better than predicting no change. There were too few cases to judge dielectric constant κ. No formation energy or thermal conductivity was compared.", "properties": {"density": {"bar": "met", "least_change_taken_as_resolved": "10%"}, "Young's modulus": {"bar": "missed, with an error in a change of 20%, against a bar of 13% and 44% for predicting no change", "least_change_taken_as_resolved": "22%"}, "refractive index": {"bar": "missed, with an error in a change of 11%, against a bar of 3.5% and 22% for predicting no change", "least_change_taken_as_resolved": "13%"}, "mean bond length": {"bar": "missed, with an error in a change of 2.7% among films, against a bar of 2% and 22% for predicting no change", "least_change_taken_as_resolved": "4%"}, "mean coordination number": {"bar": "missed, with an error in a change of 13% (15% among films), against a bar of 10% and 69% for predicting no change", "least_change_taken_as_resolved": "17%"}}, "failed": {"Tauc gap, between like materials": "an error in a change of 29%, against a bar of 9% and 24% for predicting no change"}}, "atoms_in_the_cell": {"Ge": 36, "Sb": 32, "Te": 32}, "density_g_per_cm3": 5.696, "youngs_modulus_gpa": 33.752, "mean_coordination": 3.1, "mean_bond_length_angstrom": 2.71, "formation_energy_ev_per_atom": 0.096, "bulk_modulus_gpa": 25.506, "shear_modulus_gpa": 13.19, "failures": [], "structure_from_the_learned_potential": {"cubic_cell_side_angstrom": 14.585, "positions_angstrom": {"Ge": [[1.775, 5.899, 13.379], [8.535, 2.835, 1.836], [10.915, 7.796, 0.961], [13.808, 2.228, 7.188], [11.664, 4.139, 0.35], [9.654, 13.087, 7.693], [10.336, 11.914, 11.05], [7.308, 8.009, 5.814], [2.711, 8.284, 8.158], [7.41, 11.574, 5.281], [8.706, 0.391, 13.363], [0.705, 0.6, 10.061], [1.808, 4.49, 11.304], [6.444, 1.249, 12.839], [8.541, 12.65, 12.569], [3.855, 11.257, 6.266], [4.423, 5.412, 5.637], [10.437, 6.343, 12.161], [12.818, 8.807, 10.434], [7.503, 10.03, 7.24], [6.308, 14.352, 7.532], [12.823, 6.609, 11.643], [8.552, 2.787, 8.58], [5.751, 8.564, 3.935], [11.803, 11.263, 5.545], [11.461, 9.85, 2.211], [14.221, 7.112, 13.596], [10.988, 6.599, 8.136], [13.339, 4.498, 6.26], [4.025, 5.426, 2.203], [9.44, 10.664, 8.917], [6.15, 14.454, 1.58], [4.626, 2.496, 9.794], [14.147, 5.018, 10.281], [11.671, 13.994, 10.677], [3.441, 7.636, 13.916]], "Sb": [[2.593, 0.075, 2.193], [1.597, 12.086, 3.102], [3.378, 13.852, 6.957], [1.941, 2.35, 7.322], [4.669, 14.314, 11.484], [2.331, 5.262, 7.288], [13.642, 1.07, 4.352], [9.757, 7.775, 4.819], [14.513, 12.713, 0.831], [0.25, 9.709, 14.24], [7.082, 8.5, 1.601], [11.958, 10.377, 12.491], [9.751, 8.675, 13.282], [8.795, 14.555, 1.438], [13.083, 6.255, 1.256], [8.228, 14.051, 5.571], [1.664, 2.509, 4.442], [9.023, 6.072, 9.936], [3.018, 13.365, 13.835], [11.573, 12.282, 1.138], [12.052, 14.247, 7.998], [11.586, 9.282, 8.01], [9.024, 6.471, 2.327], [3.424, 7.326, 4.042], [1.968, 10.925, 12.172], [4.812, 3.4, 3.833], [8.482, 11.649, 0.431], [10.75, 5.051, 5.879], [13.769, 12.007, 7.306], [5.141, 11.194, 3.918], [0.721, 13.552, 5.433], [10.457, 1.683, 11.748]], "Te": [[1.986, 4.374, 0.886], [13.226, 9.549, 4.046], [6.056, 2.436, 7.376], [9.333, 4.616, 13.805], [2.366, 8.929, 1.335], [1.693, 9.764, 6.172], [5.059, 14.562, 3.966], [7.62, 3.34, 4.224], [6.454, 5.994, 7.17], [11.085, 3.107, 2.673], [6.6, 3.394, 11.419], [14.306, 0.88, 1.496], [0.945, 8.715, 10.296], [12.737, 2.418, 13.306], [8.337, 0.158, 9.431], [9.019, 10.249, 3.497], [5.55, 6.29, 0.205], [10.208, 2.323, 6.439], [2.044, 1.977, 12.075], [6.43, 12.085, 11.146], [5.356, 12.188, 0.45], [11.406, 13.369, 3.776], [4.376, 9.395, 12.282], [5.221, 2.017, 0.437], [3.854, 5.22, 9.779], [12.907, 2.844, 9.627], [2.363, 12.964, 9.396], [0.462, 5.13, 4.412], [13.773, 6.416, 8.034], [5.077, 10.192, 8.331], [8.018, 8.667, 10.322], [13.974, 13.552, 11.847]]}}, "structure_relaxed_by_dft": {"cubic_cell_side_angstrom": 14.563, "positions_angstrom": {"Ge": [[1.807, 5.866, 13.315], [8.577, 2.901, 1.847], [10.921, 7.671, 0.878], [13.84, 2.298, 7.26], [11.686, 3.951, 0.408], [9.666, 13.051, 7.707], [10.251, 11.842, 11.078], [7.407, 7.997, 5.787], [2.732, 8.388, 8.192], [7.458, 11.62, 5.288], [8.606, 0.38, 13.263], [0.622, 0.515, 9.914], [1.789, 4.556, 11.182], [6.354, 1.272, 12.771], [8.461, 12.584, 12.601], [3.861, 11.253, 6.217], [4.493, 5.52, 5.586], [10.43, 6.225, 12.173], [12.748, 8.818, 10.456], [7.535, 10.045, 7.208], [6.244, 14.31, 7.608], [12.798, 6.645, 11.669], [8.46, 2.761, 8.697], [5.807, 8.55, 3.944], [11.738, 11.205, 5.296], [11.512, 9.755, 2.066], [14.259, 7.128, 13.591], [10.99, 6.614, 8.146], [13.327, 4.532, 6.226], [4.079, 5.418, 2.113], [9.37, 10.712, 8.899], [6.053, 14.413, 1.611], [4.597, 2.573, 9.827], [14.094, 5.081, 10.236], [11.631, 13.889, 10.71], [3.505, 7.607, 13.802]], "Sb": [[2.652, 0.182, 2.423], [1.622, 12.144, 3.135], [3.249, 13.852, 6.879], [1.98, 2.51, 7.426], [4.657, 14.287, 11.311], [2.393, 5.444, 7.237], [13.508, 1.071, 4.551], [9.837, 7.722, 4.729], [0.032, 12.85, 0.864], [0.299, 9.743, 14.239], [7.103, 8.508, 1.587], [11.876, 10.318, 12.512], [9.674, 8.573, 13.209], [8.708, 14.549, 1.378], [13.096, 6.143, 1.227], [8.252, 14.092, 5.619], [1.574, 2.464, 4.537], [9.006, 5.962, 9.922], [2.95, 13.571, 13.702], [11.572, 12.157, 0.879], [12.079, 14.127, 8.039], [11.509, 9.282, 8.057], [8.982, 6.446, 2.302], [3.44, 7.367, 3.907], [2.026, 11.002, 12.167], [4.787, 3.442, 3.847], [8.525, 11.744, 0.575], [10.709, 5.032, 5.89], [13.643, 11.813, 7.275], [5.215, 11.186, 3.916], [0.589, 13.462, 5.463], [10.446, 1.601, 11.724]], "Te": [[2.101, 4.238, 0.782], [13.298, 9.495, 3.9], [5.999, 2.418, 7.383], [9.348, 4.392, 13.767], [2.442, 8.866, 1.287], [1.788, 9.636, 6.038], [5.137, 14.547, 4.093], [7.57, 3.456, 4.196], [6.475, 6.041, 7.2], [11.089, 3.15, 2.842], [6.476, 3.554, 11.538], [14.406, 1.014, 1.708], [0.844, 8.769, 10.282], [12.571, 1.884, 13.605], [8.327, 0.102, 9.5], [9.096, 10.223, 3.501], [5.632, 6.279, 0.135], [10.233, 2.354, 6.676], [1.924, 2.042, 11.873], [6.381, 12.039, 11.126], [5.048, 12.234, 0.455], [11.469, 13.318, 3.52], [4.443, 9.47, 12.265], [5.183, 2.001, 0.45], [3.887, 5.322, 9.722], [12.853, 2.902, 9.675], [2.236, 12.869, 9.268], [0.461, 5.165, 4.356], [13.804, 6.47, 7.979], [5.11, 10.182, 8.286], [7.921, 8.479, 10.318], [13.981, 13.456, 11.812]]}}, "run_times": ["melt and quench on a learned NEP in LAMMPS, and an anneal on PET-MAD-S 1.6, 6 runs (100 atoms): 1,109 to 1,260 s each on 4 vCPUs (AMD EPYC).", "r²SCAN+rVV10 relaxation in VASP, 6 runs (100 atoms): 557 to 1,324 s each on 16 vCPUs (AMD EPYC).", "a step, with no result, 4 runs: 69 to 4,936 s each on 16 vCPUs (AMD EPYC, Intel Xeon).", "r²SCAN+rVV10 elastic constants in VASP, 6 runs (100 atoms): 602 to 1,391 s each on 16 vCPUs (AMD EPYC, Intel Xeon).", "HSE06 levels in VASP, 4 runs (100 atoms): 189 to 214 s each on 16 vCPUs (AMD EPYC).", "r²SCAN optical spectrum in VASP, 4 runs (100 atoms): 304 to 633 s each on 16 vCPUs (AMD EPYC, Intel Xeon)."]}